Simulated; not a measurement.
{"formula": "K2Cd3F8", "space_group": "C2/m", "property": "refractive index and optical absorption", "method": {"name": "r²SCAN by independent particles, moved to HSE06's gap, without excitons, local fields, phonons or spin–orbit coupling", "program": "dft", "known_error": "In our tests on 54 crystals with direct gaps over 1.2 eV, it missed the refractive index measured below the gap by 3% on average, while Abbe numbers were about a quarter too high, and absorption near the edge was often only half the measured."}, "notes": ["The onsets rest on HSE06's gap, which is too narrow in such halides, and leave out excitons, which lower a real edge and so take back part of that error. In our tests on five, that gap lay from 1.5 eV under the measured edge of absorption to 0.3 above it.", "The remaining notes are on the crystal's structure and ground state.", "The gap of a halide in r²SCAN is typically 25 to 35% too narrow, by our tests."], "structure": {"cell": {"a": 12.479, "b": 6.945, "c": 5.831, "beta": 110.7}, "sites": [["K", "4i", 0.2792, 0, 0.8418], ["Cd", "2a", 0, 0, 0], ["Cd", "4h", 0, 0.259, 0.5], ["F", "4i", 0.0954, 0, 0.4132], ["F", "4i", 0.3947, 0, 0.5481], ["F", "8j", 0.1047, 0.2156, 0.8922]], "relaxed_in": "r²SCAN", "starting_structure": "a calculated one from the Alexandria database"}, "values": {"refractive_index_at_long_wavelengths": 1.44, "electronic_permittivity": 2.06, "refractive_index_at_589_nm": 1.45, "refractive_index_at_589_nm_by_polarisation": {"nearly perpendicular to the bc plane": 1.43, "at 3° from c": 1.45, "along b": 1.45}, "birefringence_at_long_wavelengths": 0.018, "birefringence_at_589_nm": 0.019, "abbe_number": 71, "onset_of_direct_absorption_at_1_per_μm_eV": 6.5, "onset_above_band_gap_eV": 0.67, "onset_of_direct_absorption_at_10_per_μm_eV": 7.25, "direct_absorption_at_589_nm_per_μm": 0, "efficiency_of_an_ideal_solar_cell_0.5_μm_thick_by_direct_absorption_percent": 0.0}, "ground_state": {"method": "r²SCAN", "program": "dft", "energy_above_hull_meV_per_atom": 41, "magnetic_order": "none"}, "notes_on_the_results": {"notes": ["Every transition is moved up by 1.37 eV, which makes the least direct gap 5.98 eV, as in HSE06. The band gap in HSE06 is 5.83 eV, and without phonons nothing is absorbed between the two.", "The transition across r²SCAN's least direct gap, at Γ, is forbidden or nearly so: its Kane energy 2|p|²/m is under 0.01 eV. The first transition at that point whose mean Kane energy is 1 eV or more lies 1.01 eV higher.", "Direct absorption that is under 1 per μm, but can still matter in a thick piece, begins at the least direct gap of 5.98 eV.", "Some polarisation reaches 1 per μm at 6.33 eV, and at 6.66 eV all of them do, a spread of 0.33 eV. The first polarisation lies along b and the last at 31° from c, 90° apart.", "Up to 13 eV, the mean ε₂, smoothed by 0.1 eV, has peaks of 1.1 at 8.3 eV and 1.1 at 12.7 eV."]}, "run_times": {"this_property": ["HSE06 single point with band energies (13 atoms, 30 k-points, bands at 4 k-points): 25 s on 16 vCPUs (Intel Xeon).", "r²SCAN single point with independent-particle optics (13 atoms, 72 k-points, 36-point k-mesh for the optics, 115 bands, k·p interpolation between the k-points): 62 s on 4 vCPUs (Intel Xeon).", "r²SCAN single point with independent-particle optics (13 atoms, 72 k-points, 1 k-point for the optics, 29 empty bands): 31 s on 4 vCPUs (Intel Xeon).", "Together these used 13 vCPU-minutes."]}}